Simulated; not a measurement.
{"formula": "ScO2", "space_group": "C2/m", "property": "point defect", "of": {"defect": "interstitial H"}, "method": {"name": "HSE06 supercell at one k-point, with the atoms held where r²SCAN left them after a search in PBEsol, and corrected for its size", "program": "VASP 6.6.1, with our DFT code for the band gap and the permittivities, and pydefect 0.10.1 for the correction", "known_error": "Hydrogen's levels were 0.09 eV from measured ones on average in eight semiconductors, though in wide gaps it came out deep where a shallow state is also seen."}, "notes": ["Charges from +1 to −1 were calculated, in a supercell of 96 atoms whose images lie 10.7 Å apart. There, at one mean-value k-point, away from Γ, VASP relaxed 13 defect structures with PBEsol, and then, with r²SCAN, the best at each charge that the defect held. A relaxation stops, often at its first step in the second functional, once it is predicted to gain under 4 meV more in the first or 8 meV in the second, and that gain is counted. One that runs out of steps may have up to 50 meV left. The size correction (after Kumagai and Oba) uses a static permittivity of 12.0 to 13.6 by axis.", "Only its likeliest places were calculated, so a lower one may have been missed. Only the nearest neighbours are listed, so longer bonds may be left out.", "The remaining notes are on the crystal's structure and ground state.", "The gap in r²SCAN is typically 20 to 30% too narrow, by our tests."], "caution": "Some of these results are doubtful; see the notes after them.", "values": {"host_band_gap_eV": 5.32, "stable_charges": [1, -1], "transition_levels": [{"charges": "+1/-1", "above_valence_band_eV": 3.46, "below_conduction_band_eV": 1.86}]}, "structure": {"cell": {"a": 6.569, "b": 3.368, "c": 5.746, "beta": 95.8}, "sites": [["Sc", "4i", 0.1784, 0, 0.2254], ["O", "4i", 0.1426, 0, 0.8536], ["O", "4i", 0.4012, 0, 0.5452]], "relaxed_in": "r²SCAN", "starting_structure": "a calculated one from the Open Quantum Materials Database"}, "ground_state": {"method": "r²SCAN", "program": "our DFT code", "energy_above_hull_meV_per_atom": 77, "magnetic_order": "none"}, "notes_on_the_results": {"notes": ["VASP then ran HSE06 on three of the defect's structures and on the perfect cell, with the atoms held. Those are the states that were stable in r²SCAN or might become so, and the hybrid hasn't tested any other charge. The valence-band top is the perfect cell's highest level, moved by r²SCAN's step from its k-point to the true top, and the gap of 5.3 eV is HSE06's by our DFT code.", "As the Fermi level rises through the gap, the defect's charge goes from +1 to −1. (+1/−1) lies 3.46 eV above the valence-band top and 1.86 eV below the conduction-band bottom. It takes more than one electron at once (negative U), and there the charge 0 lies 1.21 eV higher.", "Counting from the valence-band top, the study from r²SCAN's energies, in the same gap, has (+1/−1) at 3.32 eV.", "At a charge of +1, it has 1 O at 0.98 Å. At a charge of −1, it has 6 Sc at 2.16 to 2.58 Å and 7 O at 2.26 to 2.54 Å.", "HSE06 often makes so wide a gap too narrow, by a few tenths of an eV or, in the widest, by over 2 eV, so levels may lie further from one edge or both than is given, and one just inside the true gap may be missed."]}, "run_times": {"this_property": ["Our DFT code, r²SCAN single point (6 atoms, 160 k-points): 4 s on 4 vCPUs (Intel Xeon 6975P-C).", "Our DFT code, HSE06 single point with band energies (6 atoms, 100 k-points, bands at 8 k-points): 19 s on 16 vCPUs (AMD EPYC).", "Our DFT code, r²SCAN single point with band energies (6 atoms, 300 k-points, bands at 4 k-points): 3 s on 4 vCPUs (AMD EPYC 9R45).", "Our DFT code, r²SCAN DFPT Γ-point phonons, permittivity and Born charges with their ground state (6 atoms, 160 k-points, further k-points of its own for the field's response): 13 s on 4 vCPUs (Intel Xeon 6975P-C).", "pydefect, finite-size charge corrections, 15 runs: 2 to 3 s each on 4 vCPUs (AMD EPYC), summing to 37 s.", "Its runs, timed or not, include those on the perfect crystal, and the semilocal search for the defect's structures."]}}